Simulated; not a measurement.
{"formula": "CoNiPt2", "space_group": "P4/mmm", "property": "optical response and colour of a metal", "method": {"name": "r²SCAN", "program": "dft", "known_error": "In our tests on 21 metals, its reflectance near 633 nm missed the measured one by 4 percentage points in the median, but by 19 to 28 in copper, TiN and AuAl₂, and in an earlier test by 38 in VN."}, "notes": ["The spectrum is that of independent particles, without local fields or spin–orbit coupling. The free electrons' damping isn't calculated, but taken as 0.1 eV. The transitions between bands are smeared by 0.1 eV, and their lifetimes, which would smooth peaks and dips, are left out.", "A reflectance is a flat surface's at normal incidence, and the colour is that of its mirror reflection in daylight. They and ε are means over polarisations. The film is free-standing and has that mean ε, and the sunlight is AM1.5G. The sphere is far smaller than the wavelength, and a value for a range is a mean over photon energy.", "These are the figures of the magnetic order that is given, and can change much with that order. The plasma energy and colour can be far off if the moments are false.", "The lowest plasmon is taken as the first energy at which ε₁ rises through zero with an ε₂ under 2, or under 5 if that zero is sharp.", "The remaining notes are on the crystal's structure and ground state.", "r²SCAN can give a metal moments that are too large, or that the real one lacks, and can choose the wrong order."], "values": {"unscreened_plasma_energy_of_free_electrons_eV": 6.57, "least_unscreened_plasma_energy_over_polarisations_eV": 6.12, "polarisation_of_plasmon_and_onset": "none, as they are those of the mean ε", "lowest_plasmon_eV": null, "interband_onset_eV": null, "reflectance_percent": {"450 nm": 63, "550 nm": 65, "633 nm": 63, "650 nm": 63}, "permittivity_at_633_nm": {"ε1": -5.9, "ε2": 29}, "interband_ε2": {"0.5 eV": 24, "0.75 eV": 38, "1 eV": 41, "1.25 eV": 35, "1.5 eV": 34, "2 eV": 28, "3 eV": 15, "5 eV": 5.9}, "plasmonic_quality_−ε1/ε2_at_633_nm": 0.21, "colour_CIELAB": {"L*": 84, "a*": -1, "b*": 1, "C*": 1}, "sunlight_absorbed_by_an_opaque_piece_percent": 32, "daylight_through_a_10_nm_film_percent": 15, "width_of_hyperbolic_range_eV": 0.0, "absorption_of_a_small_sphere_in_water_um2_per_um3": {"400 to 700 nm": 12, "700 to 1350 nm": 3.9}, "mean_interband_ε2_from_800_to_2500_nm": 35}, "structure": {"cell": {"a": 3.833, "c": 3.624}, "sites": [["Co", "1a", 0, 0, 0], ["Ni", "1c", 0.5, 0.5, 0], ["Pt", "2e", 0, 0.5, 0.5]], "relaxed_in": "r²SCAN", "starting_structure": "a calculated one from the Alexandria database"}, "ground_state": {"method": "r²SCAN", "program": "dft", "energy_above_hull_meV_per_atom": 0, "magnetic_order": "ferromagnetic"}, "notes_on_the_results": {"notes": ["The free electrons' plasma energy is 6.57 eV (6.8 across c and 6.1 along c). The mean ε₁ first rises through zero at 6.88 eV, but with an ε₂ of 3.9 that is too damped to count as a plasmon. With such a loss a zero counts only if its width is under a fifth of its energy, and this one's width is 6.42 eV. The mean ε has no plasmon up to 24 eV.", "Up to 8 eV, the mean ε₂ of the transitions between bands has a local peak of 41 at 1.0 eV. It is already over 1 at 0.3 eV, the lowest energy that is looked at, so no onset is given.", "At 633 nm, depending on the polarisation, it reflects 64% across c and 62% along c, a contrast of 2 points.", "The absorption of a small sphere of it in water has no strong, clear peak between 0.5 and 5 eV, but rises to 90 μm² per μm³ by 5 eV. The sphere's plasmon needs ε₁ near −3.5 and a small ε₂.", "From 6.67 eV to 7.97 eV, ε₁ is negative for one polarisation and positive for another. But to count as hyperbolic it has to be larger in size than ε₂ in both, and no such range is 0.05 eV wide. Within that stretch it comes nearest at 7.74 eV, where ε is −0.32 + 3.6i across c and 0.36 + 4.0i along c."]}, "run_times": {"this_property": ["r²SCAN single point with independent-particle optics (4 atoms, 3,744 k-points, 1,872-point k-mesh for the optics, 78 bands, k·p interpolation between the k-points, spin-polarised): 2.4 min on 4 vCPUs (AMD EPYC)."]}}